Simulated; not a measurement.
{"formula": "Sb2Te3", "space_group": "R-3m", "property": "the optical frequencies, with the atoms that move in each", "method": {"name": "lattice dynamics at Γ, starting from the crystal as relaxed in LDA", "program": "our DFT code", "run_in": "LDA", "as_run": ["Our DFT code calculated the vibrations at Γ by perturbation theory in LDA, for the relaxed crystal."], "in_general": "The harmonic frequencies at the zone centre of the primitive cell are calculated in the ground state's own method and magnetic order, for a metal or an insulator. They leave out the longitudinal shift, anharmonicity and the rest of the zone, so they can't show that a crystal is stable. Against 15 or more crystals' measurements, r²SCAN's and HSE06's highest frequency was typically 2 or 3% off, more if soft. Our DFT code gives the force constants, or VASP the forces on displaced atoms, from which our own scripts take them. The scripts impose the crystal's symmetry and the acoustic sum rule, and find the modes."}, "notes": ["Our DFT code calculated the vibrations at Γ by perturbation theory in LDA, for the relaxed crystal."], "structure": {"cell": {"a": 4.245, "c": 29.534}, "sites": [["Sb", "6c", 0, 0, 0.3991], ["Te", "3a", 0, 0, 0], ["Te", "6c", 0, 0, 0.2101]], "relaxed_in": "LDA", "starting_structure": "a measured one from the Crystallography Open Database"}, "values": {"lowest_optical_vibration_at_Γ_in_cm⁻¹": 51, "highest_vibration_at_Γ_without_the_longitudinal_shift_in_cm⁻¹": 166}, "notes_on_the_results": {"notes": ["Optical vibrations at Γ in cm⁻¹, each with the element that has the largest share of its kinetic energy: 51 (×2, 57% Sb), 71 (×2, 60% Sb), 72 (66% Te), 101 (×2, 99% Te), 108 (96% Te), 118 (×2, 57% Te), 148 (58% Sb), 166 (66% Sb).", "Each element's frequency in cm⁻¹, if one of its atoms moved in every primitive cell, all in step, with the other atoms held, as a root mean square over sites and directions: Sb 95 and Te 92. The root mean square of all the frequencies at Γ, with the three acoustic ones as zero, is 93 cm⁻¹."]}, "run_times": {"this_calculation": ["Our DFT code, LDA DFPT Γ-point phonons with their ground state (5 atoms, 722 k-points): 7.0 min on 16 vCPUs (Intel Xeon)."]}}